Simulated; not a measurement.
{"formula": "Ba2AuSn2", "space_group": "C2/m", "property": "electric field gradients and quadrupole couplings", "method": {"name": "r²SCAN", "program": "dft", "known_error": "These runs use's own PAW data, which differ from the ground state's."}, "notes": ["The gradients are for atoms at rest. Vzz is the tensor's principal value of largest size. A coupling is the size of eQVzz/h, for the isotope's tabulated quadrupole moment Q (Stone, IAEA, INDC(NDS)-0833, 2021). A site's number counts its element's sites in the structure's order.", "Spin–orbit coupling is left out, which can move the gradients at and beside Au and Sn. In our tests it moved some heavy elements' by next to nothing, and Bi's in Bi₂Se₃ by over half.", "At Ba1, Ba2, Sn1 and Sn2, a coarser mesh of k-points may change the gradient by up to a quarter, or by 0.04 × 10²¹ V/m² where it is small."], "values": {"sites": {"Ba1": {"Vzz_1e21_V_per_m2": -4.61, "asymmetry": 0.31, "isotope": "137Ba", "quadrupole_coupling_size_MHz": 26.3, "highest_NQR_line_MHz": 13.4}, "Ba2": {"Vzz_1e21_V_per_m2": -3.52, "asymmetry": 0.41, "isotope": "137Ba", "quadrupole_coupling_size_MHz": 20.1, "highest_NQR_line_MHz": 10.3}, "Au": {"Vzz_1e21_V_per_m2": 39.6, "asymmetry": 0.21, "Vzz_axis": "at 88° to its shortest bond (to Sn)", "isotope": "197Au", "quadrupole_coupling_size_MHz": 524, "highest_NQR_line_MHz": 264}, "Sn1": {"Vzz_1e21_V_per_m2": -5.34, "asymmetry": 0.38}, "Sn2": {"Vzz_1e21_V_per_m2": 12.4, "asymmetry": 0.23}}}, "structure": {"cell": {"a": 12.775, "b": 4.86, "c": 12.581, "beta": 116.87}, "sites": [["Ba", "4i", 0.0985, 0, 0.3952], ["Ba", "4i", 0.2898, 0, 0.8513], ["Au", "4i", 0.44, 0, 0.1898], ["Sn", "4i", 0.0454, 0, 0.9161], ["Sn", "4i", 0.388, 0, 0.3876]], "relaxed_in": "r²SCAN", "starting_structure": "a calculated one from the Alexandria database"}, "ground_state": {"method": "r²SCAN", "program": "dft", "energy_above_hull_meV_per_atom": 36, "magnetic_order": "none"}, "notes_on_the_results": {"notes": ["By Löwdin's projections in the DFT code, Au's d orbitals hold 9.67 electrons, and dxy + dx²−y² − (dxz + dyz)/2 − dz² is −0.04, with z along the axis of Vzz. These counts move charge from anions to cations, so they compare only between sites with like neighbours, and to about 0.03 electron. A positive imbalance makes Vzz more positive, but uneven p orbitals, which aren't counted, often outweigh it.", "The gradient at Au is less sure than the known error says. Those of linear gold(I) were 11 to 38% too small, and those of square-planar gold(III) up to 1.9 mm/s off, most of all where the measured one is near zero."]}, "run_times": {"this_property": ["r²SCAN single point with electric field gradients (10 atoms, 1,200 k-points): 2.8 min on 16 vCPUs (Intel Xeon).", "r²SCAN single point with electric field gradients on a coarser k-mesh as a check (10 atoms, 540 k-points): 64 s on 4 vCPUs (Intel Xeon).", "r²SCAN single point (10 atoms, 288 k-points): 24 s on 16 vCPUs (AMD EPYC).", "Together these used 55 vCPU-minutes."]}}